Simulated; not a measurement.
{"material": "amorphous SiZrO₄ on GaSb", "family": "amorphous insulators on silicon, germanium and other cubic channels", "design": {"channel": "GaSb", "host": "Si", "guest": "Zr", "share": 0.5, "nitrogen": 0}, "what": "one cell of amorphous SiZrO₄", "formula": "Zr18O72Si18", "method": "Quenched from the melt with the learned potential PET-MAD, which also gave the vibrations, and relaxed with its cell in r²SCAN (our DFT code). The gap with vibrations is from one snapshot, so its difference from the gap at rest is noisy. A gap is at Γ. It passes over one filled level for every 20 anions, and up to as many empty ones that are spread over fewer than ten atoms. The optical permittivity is from r²SCAN in VASP.", "check_against_measurements": {"summary": "This method failed its check, against internal photoemission from one group on 12 channels and photoemission from seven groups on silicon. Between channels, a change in the insulator's conduction edge over the channel's valence edge was 0.68 eV off (root mean square), where 0.5 was allowed and predicting no change gives 0.70. A change of insulator was 0.69 eV off for electrons, against 0.64, and 0.87 for holes, against 0.92. Without silica, both were about twice as far off as predicting no change. Against internal photoemission, the conduction edges of insulators other than silica lay 0.5 eV too low on silicon, on average, and 0.5 eV too high on germanium. Barriers for holes were 0.7 eV too high on average, and Al₂O₃'s and HfO₂'s on silicon 0.9 to 2.3 eV too high. Nine of the alloy channels weren't compared, SiGe among them. The channel's gap, which the barrier for electrons subtracts, is unchecked, as are the density, the permittivity and the bonds.", "properties": {}}, "caveats": ["By our own rule, a cell is partly crystallised if its cations' strongest Bragg peak is over half a perfect crystal's. Glassy ones have 0.15 to 0.4 of it, and some lie between.", "The hybrid's gaps of these glasses can miss those of real films by about 2 eV either way. Silica's is 9.9 eV against a measured 8.9 (Afanas'ev and Stesmans, 2000)."], "quench_ps": 13.8, "partly_crystallised": false, "density_g_cm3": 3.201, "optical_permittivity_zz": 2.848, "gap_ev": {"r2scan": 4.648, "hse06": 5.776, "dielectric_dependent_pbe0": 7.546, "dielectric_dependent_pbe0_with_vibrations": 7.42}, "cations": {"Si": {"anions_around": 4.0, "median_bond_angstrom": 1.622}, "Zr": {"anions_around": 5.611, "median_bond_angstrom": 2.083}}, "largest_force_left_ev_angstrom": 0.029, "structure_from_learned_potential": {"lattice_angstrom": [[11.956, 0.0, 0.0], [0.0, 11.956, 0.0], [0.0, 0.0, 11.956]], "sites_fractional": [["O", 0.9227, 0.4114, 0.2987], ["O", 0.6936, 0.9652, 0.2025], ["Si", 0.8261, 0.1162, 0.9398], ["O", 0.2535, 0.1714, 0.1218], ["O", 0.3901, 0.1575, 0.721], ["O", 0.6403, 0.6394, 0.9573], ["O", 0.2671, 0.9031, 0.0655], ["O", 0.9213, 0.0772, 0.0374], ["O", 0.8492, 0.1445, 0.2793], ["Zr", 0.6837, 0.3602, 0.7138], ["O", 0.5911, 0.0978, 0.3794], ["Zr", 0.8805, 0.8711, 0.8207], ["O", 0.8456, 0.8568, 0.9984], ["O", 0.1015, 0.1441, 0.3153], ["O", 0.8881, 0.0553, 0.5903], ["O", 0.8564, 0.7166, 0.5365], ["O", 0.0403, 0.5219, 0.1527], ["O", 0.9702, 0.238, 0.7024], ["Zr", 0.785, 0.3815, 0.9851], ["O", 0.8043, 0.8998, 0.4173], ["O", 0.0665, 0.6882, 0.5322], ["O", 0.4128, 0.3177, 0.0192], ["Zr", 0.186, 0.5292, 0.8332], ["Si", 0.0928, 0.6142, 0.0698], ["Zr", 0.3411, 0.0144, 0.172], ["Si", 0.2716, 0.1299, 0.7795], ["O", 0.7581, 0.2241, 0.6647], ["O", 0.8504, 0.244, 0.9083], ["Zr", 0.7382, 0.0406, 0.338], ["O", 0.6212, 0.7928, 0.0875], ["Zr", 0.9934, 0.894, 0.0575], ["Zr", 0.1622, 0.8605, 0.7651], ["Zr", 0.5804, 0.2258, 0.998], ["Si", 0.4886, 0.1877, 0.3833], ["Si", 0.0934, 0.2939, 0.7038], ["O", 0.175, 0.1858, 0.7044], ["O", 0.1216, 0.3779, 0.8042], ["O", 0.9516, 0.6038, 0.7071], ["O", 0.9063, 0.3253, 0.1002], ["Si", 0.7387, 0.7304, 0.6211], ["O", 0.6692, 0.3168, 0.0919], ["O", 0.6418, 0.6914, 0.5335], ["Zr", 0.3108, 0.7582, 0.0002], ["Si", 0.6414, 0.5524, 0.486], ["O", 0.461, 0.7926, 0.9262], ["O", 0.2193, 0.7349, 0.8605], ["O", 0.8205, 0.7274, 0.2054], ["Si", 0.8411, 0.592, 0.789], ["Si", 0.5407, 0.7159, 0.0028], ["O", 0.547, 0.3077, 0.3535], ["Si", 0.9564, 0.6235, 0.5731], ["O", 0.385, 0.1626, 0.2956], ["O", 0.0011, 0.8643, 0.6896], ["Si", 0.3375, 0.2032, 0.018], ["O", 0.6376, 0.331, 0.8786], ["O", 0.8944, 0.2444, 0.4951], ["O", 0.6109, 0.7926, 0.3078], ["O", 0.2335, 0.9695, 0.293], ["Zr", 0.7843, 0.6882, 0.0419], ["Zr", 0.9741, 0.1633, 0.179], ["O", 0.0352, 0.7368, 0.0895], ["O", 0.0782, 0.3028, 0.189], ["O", 0.2292, 0.7894, 0.6277], ["O", 0.539, 0.3061, 0.6697], ["O", 0.4738, 0.9221, 0.1945], ["O", 0.5209, 0.5143, 0.4369], ["Zr", 0.7565, 0.7318, 0.3509], ["Si", 0.9845, 0.4039, 0.1804], ["O", 0.1451, 0.3746, 0.3874], ["O", 0.0485, 0.9496, 0.4266], ["O", 0.4781, 0.4724, 0.2159], ["O", 0.438, 0.1108, 0.0383], ["O", 0.2009, 0.5678, 0.6648], ["Zr", 0.9835, 0.3716, 0.4453], ["O", 0.2641, 0.6078, 0.4741], ["Si", 0.5964, 0.8702, 0.1983], ["Si", 0.1991, 0.6708, 0.5733], ["O", 0.336, 0.3515, 0.6166], ["Si", 0.4256, 0.2506, 0.6277], ["O", 0.442, 0.6529, 0.074], ["Si", 0.8781, 0.1887, 0.6172], ["O", 0.3212, 0.5121, 0.9177], ["O", 0.438, 0.1866, 0.5091], ["O", 0.8079, 0.4655, 0.8196], ["O", 0.2281, 0.6294, 0.0901], ["Zr", 0.2483, 0.4411, 0.5112], ["O", 0.2612, 0.4043, 0.167], ["O", 0.7258, 0.5718, 0.3823], ["Zr", 0.3707, 0.4863, 0.0826], ["O", 0.0401, 0.8938, 0.8974], ["O", 0.8452, 0.0277, 0.8374], ["O", 0.9304, 0.5114, 0.5106], ["O", 0.8615, 0.6922, 0.8783], ["O", 0.3508, 0.3874, 0.379], ["O", 0.2479, 0.997, 0.7851], ["O", 0.7705, 0.8502, 0.6737], ["Si", 0.4787, 0.4256, 0.3407], ["O", 0.2695, 0.1848, 0.9034], ["O", 0.0283, 0.985, 0.2046], ["Si", 0.108, 0.0071, 0.3185], ["O", 0.735, 0.6388, 0.7176], ["O", 0.6833, 0.4711, 0.5837], ["O", 0.6961, 0.1059, 0.9794], ["Zr", 0.2366, 0.2828, 0.2704], ["O", 0.1032, 0.3642, 0.5866], ["O", 0.825, 0.5326, 0.0494], ["Zr", 0.9313, 0.9103, 0.5374], ["O", 0.0704, 0.5714, 0.9437]]}, "structure_after_r2scan": {"lattice_angstrom": [[12.092, -0.155, -0.11], [-0.155, 11.67, 0.081], [-0.11, 0.081, 12.134]], "sites_fractional": [["O", 0.9295, 0.4106, 0.3004], ["O", 0.6783, 0.9727, 0.213], ["Si", 0.8286, 0.1156, 0.9394], ["O", 0.2556, 0.1704, 0.1235], ["O", 0.387, 0.1596, 0.7214], ["O", 0.6354, 0.6658, 0.941], ["O", 0.2538, 0.9089, 0.0693], ["O", 0.9251, 0.0791, 0.0359], ["O", 0.849, 0.1414, 0.2788], ["Zr", 0.6865, 0.3564, 0.7163], ["O", 0.5873, 0.0974, 0.3875], ["Zr", 0.8877, 0.8731, 0.8168], ["O", 0.8567, 0.8597, 0.9949], ["O", 0.1007, 0.1433, 0.3152], ["O", 0.8838, 0.05, 0.5894], ["O", 0.8607, 0.7115, 0.5373], ["O", 0.0403, 0.528, 0.1541], ["O", 0.9692, 0.234, 0.6983], ["Zr", 0.7836, 0.3803, 0.9872], ["O", 0.8005, 0.8966, 0.4157], ["O", 0.0675, 0.6891, 0.5362], ["O", 0.4182, 0.3195, 0.0258], ["Zr", 0.1853, 0.5306, 0.8337], ["Si", 0.0974, 0.6148, 0.0666], ["Zr", 0.3359, 0.012, 0.1818], ["Si", 0.2741, 0.1308, 0.7852], ["O", 0.7571, 0.2182, 0.6676], ["O", 0.8528, 0.2474, 0.9089], ["Zr", 0.7339, 0.0443, 0.3458], ["O", 0.6175, 0.8029, 0.0871], ["Zr", 0.0058, 0.8996, 0.0516], ["Zr", 0.1631, 0.8611, 0.7632], ["Zr", 0.5826, 0.2153, 0.9986], ["Si", 0.4856, 0.1861, 0.388], ["Si", 0.0931, 0.2894, 0.7023], ["O", 0.172, 0.1794, 0.7131], ["O", 0.1185, 0.3773, 0.7995], ["O", 0.9543, 0.6025, 0.7098], ["O", 0.9027, 0.3279, 0.105], ["Si", 0.7445, 0.7269, 0.6169], ["O", 0.6702, 0.309, 0.0924], ["O", 0.6479, 0.6886, 0.5298], ["Zr", 0.3084, 0.769, 0.0001], ["Si", 0.645, 0.5479, 0.4849], ["O", 0.4544, 0.8177, 0.9302], ["O", 0.2182, 0.7345, 0.8615], ["O", 0.814, 0.7311, 0.1984], ["Si", 0.8444, 0.5913, 0.7885], ["Si", 0.5374, 0.7337, 0.9952], ["O", 0.5419, 0.3096, 0.3531], ["Si", 0.9595, 0.6196, 0.5768], ["O", 0.3816, 0.1578, 0.3015], ["O", 0.0045, 0.865, 0.6868], ["Si", 0.3408, 0.2028, 0.0234], ["O", 0.6393, 0.3245, 0.8804], ["O", 0.8848, 0.2422, 0.4948], ["O", 0.6074, 0.7805, 0.3032], ["O", 0.2273, 0.9626, 0.2974], ["Zr", 0.7776, 0.699, 0.0354], ["Zr", 0.9712, 0.1617, 0.1801], ["O", 0.0462, 0.7411, 0.083], ["O", 0.0782, 0.3042, 0.1867], ["O", 0.2316, 0.7945, 0.629], ["O", 0.5408, 0.3057, 0.6713], ["O", 0.4626, 0.9106, 0.1969], ["O", 0.5222, 0.5158, 0.4371], ["Zr", 0.7554, 0.7295, 0.3432], ["Si", 0.9859, 0.4057, 0.1824], ["O", 0.1458, 0.3729, 0.3861], ["O", 0.0432, 0.9463, 0.4254], ["O", 0.4756, 0.481, 0.2179], ["O", 0.4369, 0.1072, 0.0463], ["O", 0.2015, 0.5679, 0.6658], ["Zr", 0.986, 0.3654, 0.4457], ["O", 0.2612, 0.6126, 0.4759], ["Si", 0.5875, 0.8683, 0.2013], ["Si", 0.1994, 0.6735, 0.575], ["O", 0.3404, 0.3554, 0.6141], ["Si", 0.4263, 0.2521, 0.6278], ["O", 0.4427, 0.6582, 0.0611], ["Si", 0.8731, 0.1852, 0.6166], ["O", 0.3178, 0.5059, 0.9173], ["O", 0.4366, 0.1867, 0.5117], ["O", 0.8094, 0.4624, 0.8217], ["O", 0.2319, 0.6307, 0.0863], ["Zr", 0.2496, 0.4414, 0.5087], ["O", 0.2627, 0.4052, 0.165], ["O", 0.7279, 0.5663, 0.3825], ["Zr", 0.3722, 0.4878, 0.0804], ["O", 0.045, 0.8994, 0.8909], ["O", 0.8471, 0.0299, 0.8366], ["O", 0.9359, 0.5027, 0.5176], ["O", 0.8622, 0.6948, 0.8748], ["O", 0.3489, 0.3898, 0.3773], ["O", 0.2566, 0.9935, 0.7953], ["O", 0.7798, 0.849, 0.6675], ["Si", 0.476, 0.4295, 0.3402], ["O", 0.2773, 0.1871, 0.9065], ["O", 0.027, 0.9826, 0.2042], ["Si", 0.1044, 0.0028, 0.3188], ["O", 0.7402, 0.6328, 0.7128], ["O", 0.6871, 0.464, 0.5812], ["O", 0.7008, 0.1001, 0.9792], ["Zr", 0.2346, 0.2841, 0.2707], ["O", 0.1087, 0.3543, 0.5827], ["O", 0.813, 0.5391, 0.0433], ["Zr", 0.9297, 0.9051, 0.5365], ["O", 0.0719, 0.5662, 0.9448]]}, "run_times": ["r²SCAN and HSE06 on the channel's crystal in our DFT code (8 atoms): 64 s on 16 vCPUs (AMD EPYC).", "melt, quench and vibrations of the glass with PET-MAD, 6 runs (108 atoms): 3,154 to 3,234 s each on 4 vCPUs (AMD EPYC).", "r²SCAN relaxation of the glass in our DFT code, 6 runs (108 atoms): 109 to 678 s each on 16 vCPUs (AMD EPYC, Intel Xeon).", "levels of the glass in our DFT code, once with HSE06 and twice with dielectric-dependent PBE0, 6 runs (108 atoms): 219 to 726 s each on 16 vCPUs (AMD EPYC, Intel Xeon).", "melt and quench of the insulator on the channel with PET-MAD, 10 runs (262 atoms): 1,162 to 1,742 s each on 16 vCPUs (AMD EPYC).", "r²SCAN relaxation of the stack in our DFT code, 10 runs (262 atoms): 346 to 1,189 s each on 16 vCPUs (AMD EPYC, Intel Xeon)."]}